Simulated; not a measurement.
{"formula": "Ag3Sn", "space_group": "Pmm2", "property": "orbital make-up of the electronic states", "method": {"name": "r²SCAN, with Löwdin's projections of the states", "program": "our DFT code", "known_error": "In our tests on 61 crystals, our DFT code and VASP agreed within 0.05 eV on a centre and 1 point on a share nine times in ten, but another choice of orbitals often changes a share by 10 to 60% of itself, and typically moves a centre by 0.1 eV, or by 0.3 for an early metal's d and 0.7 for a metal's p."}, "notes": ["Our DFT code projects the states on free atoms' orbitals, made orthogonal by Löwdin's method, and our own script averages over energy, so counts and shares are approximate.", "A shell's centre is the mean energy of the middle 80% of its filled states, over all its element's atoms, and its marks are the means around their 10% and 90% points. Its count includes its share of the bonds, so a formally empty shell has one too.", "Energies are from the Fermi level, and states are counted down to −12 eV, or −17 for Sn 5s and Sn 5p. A shell may have gaps between its marks, so its centre is a mean and needn't be a level. Weight in a distant band can pull a mark far out, and the centre too.", "Densities of states are of both spins, and are converged to about 5%, except beside narrow peaks and in dips. Those at the Fermi level are averaged over about 0.1 eV, so beside a steep edge they take in its tail.", "These states are calculated without spin–orbit coupling, which would split Sn 5p.", "The remaining notes are on the crystal's structure and ground state.", "r²SCAN puts grey tin, the reference for Sn, about 0.1 eV per atom too far below white tin, the metal (against the real difference in Mehl et al., arXiv:2010.07168). So a metal's formation energy can be about 0.1 eV too high for each Sn atom, as our fit to measured intermetallics also finds, with a wide scatter. That changes its energy above the hull only where elemental Sn is a competing phase."], "caution": "Some of these results are doubtful; see the notes after them.", "structure": {"cell": {"a": 3.108, "b": 4.725, "c": 5.191}, "sites": [["Ag", "1a", 0, 0, 0], ["Ag", "1b", 0, 0.5, 0.3232], ["Ag", "1c", 0.5, 0, 0.4845], ["Sn", "1d", 0.5, 0.5, 0.8214]], "relaxed_in": "r²SCAN", "starting_structure": "a calculated one from the Alexandria database"}, "values": {"filled_shells": {"Ag 4d": {"electrons_per_atom": 9.8, "centre_eV": -5.0, "lower_mark_eV": -6.1, "upper_mark_eV": -3.8}, "Sn 5s": {"electrons_per_atom": 1.6, "centre_eV": -7.41, "lower_mark_eV": -10.1, "upper_mark_eV": -1.6}, "Sn 5p": {"electrons_per_atom": 3.0, "centre_eV": -3.62, "lower_mark_eV": -7.0, "upper_mark_eV": -0.6}}, "states_at_the_fermi_level_per_eV_per_atom": 0.3, "mean_states_per_eV_per_atom_in_ranges_from_the_fermi_level": {"−1.5 to 0 eV": 0.3, "−0.3 to 0 eV": 0.3, "0 to 0.3 eV": 0.3, "0 to 1.5 eV": 0.26}, "shares_at_the_fermi_level_percent": {"Sn 5p": 37, "Ag 4d": 11, "Sn 5s": 8, "the rest": 44}, "states_at_the_fermi_level_per_eV_per_atom_of_its_element": {"Ag 4d": 0.045, "Sn 5s": 0.094, "Sn 5p": 0.44}}, "ground_state": {"method": "r²SCAN", "program": "our DFT code", "energy_above_hull_meV_per_atom": 67, "magnetic_order": "none"}, "notes_on_the_results": {"notes": ["Within 1.5 eV of the Fermi level the density of states, per eV and atom and averaged over about 0.1 eV, is highest (0.32) at the lower end of that range. Within 1.5 eV of the Fermi level it is lowest (0.24) at +1.15 eV.", "The rest of the states lies in shells that aren't named, such as most elements' outer s, or in no orbital, as between the atoms. At the Fermi level it is so large that the named shells are a poor description. Most metals' empty p shells aren't projected on, so their neighbours' counts and shares take in part of that weight.", "The remaining notes are on the crystal's structure and ground state.", "Another structure of this formula, one built by analogy in space group Cmcm, lies 49 meV per atom below the crystal.", "Another structure of this formula, a measured one (COD 9011118) in space group Pmmn, lies 47 meV per atom below the crystal."]}, "run_times": {"this_property": ["Our DFT code, r²SCAN single point with density of states (4 atoms, 616 k-points, 3,822-point k-mesh for the density of states): 53 s on 4 vCPUs (AMD EPYC)."]}}